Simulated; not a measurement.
{"formula": "Sc2O3", "space_group": "Ia-3", "property": "relaxed structure and ground state", "method": {"name": "BEEF-vdW", "program": "VASP 6.6.1", "in_general": "The crystal is relaxed with density functional theory in VASP, a plane-wave PAW code, using BEEF-vdW, a nonlocal van der Waals functional that was trained on molecules, solids and surfaces, with spin. DFT starts from a learned potential's guess (PET-MAD or PET-OMat) where that lies near the starting structure, and from the starting structure too where the guess goes far. A few collinear magnetic orders are tried wherever a moment survives, and the relaxation keeps the starting symmetry unless such an order lowers it. All this is at 0 K, for perfectly ordered crystals, without zero-point energy, spin–orbit coupling or a Hubbard U. VASP gives the energies, forces and stresses, and our own optimiser moves the atoms and the cell, with the stress corrected for the finite cutoff."}, "values": {"volume_Å3_per_atom": 12.22, "density_g_per_cm3": 3.75, "formation_energy_eV_per_atom": -3.591, "band_gap_eV": 3.92, "least_direct_gap_eV": 3.92, "magnetic_order": "none"}, "structure": {"cell": {"a": 9.925}, "sites": [["Sc", "8a", 0, 0, 0], ["Sc", "24d", 0.2855, 0, 0.25], ["O", "48e", 0.0956, 0.1416, 0.631]], "relaxed_in": "BEEF-vdW", "starting_structure": "a measured one from the Crystallography Open Database", "before_relaxation": {"space_group": "Ia-3", "cell": {"a": 9.835}, "sites": [["Sc", "8a", 0, 0, 0], ["Sc", "24d", 0.2849, 0, 0.25], ["O", "48e", 0.0954, 0.1412, 0.6313]]}}, "measured": ["Measured at an unlisted temperature: a = 9.835 Å (Crystal Growth & Design, 2010; COD 4501808). The relaxed volume is 2.8% larger. In the measured cell, the relaxed fractional coordinates put every atom within 0.01 Å of its measured place."], "notes_on_the_results": {"notes": ["Relaxed Sc₂O₃: space group Ia-3, 40 atoms in the primitive cell, 12.22 Å³ per atom, 3.75 g/cm³", "Neighbours: Sc1 has 6 O at 2.14 Å [ScO₆ octahedron, angles 81 to 99°]. Sc2 has 6 O (2 at 2.10, 2 at 2.14 and 2 at 2.18 Å). O has 4 Sc (1 at 2.10, 2 at 2.14 and 1 at 2.18 Å). The shortest Sc–Sc distance is 3.27 Å.", "Formation energy: −3.591 eV per atom, from hcp Sc (space group P6_3/mmc, ferromagnetic in BEEF-vdW, unlike the real metal) and O₂ molecules.", "Magnetism: no moments survive from a start with parallel spins.", "Band gap (BEEF-vdW): 3.92 eV, direct, at Γ."]}, "run_times": {"this_calculation": ["The learned potential PET-MAD, first guess at the structure, which DFT may not use (40 atoms): 12 s on 4 vCPUs (AMD EPYC).", "VASP, BEEF-vdW single point, 2 runs (40 atoms): 3.6 min (3×3×3 k-mesh, spin-polarised, light settings) and 4.8 min (4×4×4 k-mesh) on 32 vCPUs (AMD EPYC).", "The learned potential PET-OMat, finite-difference Hessian to precondition DFT's relaxation (40 atoms): 12 s on 4 vCPUs (AMD EPYC).", "VASP, BEEF-vdW relaxation (40 atoms, 3×3×3 k-mesh, 3 steps): 4.2 min on 32 vCPUs (Intel Xeon).", "VASP, BEEF-vdW single point with band energies (40 atoms, 3×3×3 k-mesh, bands at 27 k-points): 15 min on 32 vCPUs (AMD EPYC).", "Together these used 15 vCPU-hours."]}}